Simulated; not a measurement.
{"formula": "C10H11ClN2OS", "space_group": "P-1", "property": "orbital make-up of the electronic states", "method": {"name": "r²SCAN+rVV10, with Löwdin's projections of the states", "program": "our DFT code", "known_error": "In our tests on 61 crystals, our DFT code and VASP agreed within 0.05 eV on a centre and 1 point on a share nine times in ten, but another choice of orbitals often changes a share by 10 to 60% of itself, and typically moves a centre by 0.1 eV, or by 0.3 for an early metal's d and 0.7 for a metal's p."}, "notes": ["Our DFT code projects the states on free atoms' orbitals, made orthogonal by Löwdin's method, and our own script averages over energy, so counts and shares are approximate.", "A shell's centre is the mean energy of the middle 80% of its filled states, over all its element's atoms, and its marks are the means around their 10% and 90% points. Its count includes its share of the bonds, so a formally empty shell has one too.", "Energies are from the valence-band top, and states are counted down to −12 eV. A shell may have gaps between its marks, so its centre is a mean and needn't be a level. Weight in a distant band can pull a mark far out, and the centre too.", "The shares of the highest filled and the lowest empty state are means over any states that are degenerate with them. Those within 0.3 eV can differ, since a flatter band nearby can outweigh that state.", "The rest of the states lies in shells that aren't named, such as most elements' outer s, or in no orbital, as between the atoms.", "The remaining notes are on the crystal's structure and ground state.", "In a crystal of molecules, the gap in r²SCAN+rVV10 was typically 35 to 45% narrower than by G₀W₀ in our tests."], "caution": "Some of these results are doubtful; see the notes after them.", "values": {"filled_shells": {"C 2p": {"electrons_per_atom": 2.7, "centre_eV": -5.11, "lower_mark_eV": -9.5, "upper_mark_eV": -1.2}, "H 1s": {"electrons_per_atom": 0.7, "centre_eV": -6.11, "lower_mark_eV": -10.2, "upper_mark_eV": -3.0}, "O 2p": {"electrons_per_atom": 4.6, "centre_eV": -3.97, "lower_mark_eV": -7.6, "upper_mark_eV": -1.4}, "N 2p": {"electrons_per_atom": 3.7, "centre_eV": -6.25, "lower_mark_eV": -10.7, "upper_mark_eV": -1.4}, "S 3p": {"electrons_per_atom": 4.4, "centre_eV": -1.23, "lower_mark_eV": -4.8, "upper_mark_eV": 0.0}, "Cl 3p": {"electrons_per_atom": 5.2, "centre_eV": -2.73, "lower_mark_eV": -5.7, "upper_mark_eV": -1.6}}, "shares_within_0.3_eV_of_the_valence_band_top_percent": {"S 3p": 75, "C 2p": 16, "N 2p": 3, "O 2p": 2, "H 1s": 1, "the rest": 3}, "shares_within_0.3_eV_of_the_conduction_band_bottom_percent": {"C 2p": 53, "O 2p": 13, "S 3p": 12, "N 2p": 11, "H 1s": 4, "the rest": 6}, "shares_of_the_highest_filled_state_percent": {"S 3p": 80, "C 2p": 14, "N 2p": 3, "H 1s": 1, "Cl 3p": 1, "the rest": 2}, "shares_of_the_lowest_empty_state_percent": {"C 2p": 55, "O 2p": 14, "S 3p": 11, "N 2p": 11, "H 1s": 4, "the rest": 5}}, "structure": {"cell": {"a": 5.744, "b": 10.104, "c": 10.34, "alpha": 111.51, "beta": 101.25, "gamma": 97.17}, "sites": [["C", "2i", 0.0296, 0.4804, 0.1925], ["C", "2i", 0.0561, 0.7775, 0.9545], ["C", "2i", 0.1145, 0.6584, 0.8561], ["C", "2i", 0.1159, 0.0689, 0.7566], ["C", "2i", 0.1496, 0.244, 0.9977], ["C", "2i", 0.2357, 0.5005, 0.1447], ["C", "2i", 0.2964, 0.3819, 0.0471], ["C", "2i", 0.336, 0.2742, 0.3618], ["C", "2i", 0.3906, 0.8954, 0.7113], ["C", "2i", 0.4538, 0.7852, 0.586], ["H", "2i", 0.0195, 0.4262, 0.7337], ["H", "2i", 0.1684, 0.8859, 0.995], ["H", "2i", 0.1427, 0.9316, 0.5618], ["H", "2i", 0.1814, 0.1874, 0.2903], ["H", "2i", 0.2742, 0.6742, 0.818], ["H", "2i", 0.3467, 0.6091, 0.1825], ["H", "2i", 0.2928, 0.6979, 0.5218], ["H", "2i", 0.3552, 0.0811, 0.9335], ["H", "2i", 0.3842, 0.3439, 0.3079], ["H", "2i", 0.456, 0.3946, 0.0081], ["H", "2i", 0.4992, 0.161, 0.4829], ["O", "2i", 0.4885, 0.9227, 0.8374], ["N", "2i", 0.2164, 0.1237, 0.898], ["N", "2i", 0.2107, 0.9607, 0.6704], ["S", "2i", 0.1164, 0.8765, 0.321], ["Cl", "2i", 0.2335, 0.3843, 0.5113]], "relaxed_in": "r²SCAN+rVV10", "starting_structure": "a measured one from the Crystallography Open Database"}, "ground_state": {"method": "r²SCAN+rVV10", "program": "our DFT code", "energy_above_hull_meV_per_atom": 215, "magnetic_order": "none"}, "notes_on_the_results": {"notes": ["What a shell has below the lowest energy that is counted, as in the 2s bands of N, O and F, is left out, so its count can be short. That limit may run through a band here, so the marks and centres of H 1s and N 2p may depend on it.", "The remaining notes are on the crystal's structure and ground state.", "Its volume ends 7% smaller than in the measured structure from which it began. The calculation leaves out thermal and zero-point expansion."]}, "run_times": {"this_property": ["Our DFT code, r²SCAN+rVV10 single point with density of states (52 atoms, 45 k-points, 360-point k-mesh for the density of states): 86 s on 16 vCPUs (AMD EPYC)."]}}